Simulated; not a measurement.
{"formula": "Sr2LaSbO6", "space_group": "R-3", "property": "refractive index and optical absorption", "method": {"name": "r²SCAN by independent particles, moved to HSE06's gap, without excitons, local fields, phonons or spin–orbit coupling", "program": "dft", "known_error": "In our tests on 54 crystals with direct gaps over 1.2 eV, it missed the refractive index measured below the gap by 3% on average, while Abbe numbers were about a quarter too high, and absorption near the edge was often only half the measured."}, "notes": ["If p, d or f levels of Sb form a band edge, spin–orbit coupling mixes them, which can brighten a weak or forbidden transition, though not one that parity forbids. r²SCAN misplaces the f levels of La, so the transitions from or to them are unreliable.", "The remaining notes are on the crystal's structure and ground state.", "The gap in r²SCAN is typically 20 to 30% too narrow, by our tests."], "caution": "The crystal's structure or ground state is in some doubt; see the notes after the results.", "structure": {"cell": {"a": 6.062, "c": 14.357}, "sites": [["Sr", "6c", 0, 0, 0.2623], ["La", "3a", 0, 0, 0], ["Sb", "3b", 0, 0, 0.5], ["O", "18f", 0.0404, 0.433, 0.2475]], "relaxed_in": "r²SCAN", "starting_structure": "a calculated one from the Open Quantum Materials Database"}, "values": {"refractive_index_at_long_wavelengths": 1.88, "electronic_permittivity": 3.55, "refractive_index_at_589_nm": 1.91, "refractive_index_at_589_nm_by_polarisation": {"across c": 1.93, "along c": 1.89}, "birefringence_at_long_wavelengths": 0.034, "birefringence_at_589_nm": 0.036, "abbe_number": 44, "onset_of_direct_absorption_at_1_per_μm_eV": 6.08, "onset_above_band_gap_eV": 0.52, "onset_of_direct_absorption_at_10_per_μm_eV": 6.38, "direct_absorption_at_589_nm_per_μm": 0, "efficiency_of_an_ideal_solar_cell_0.5_μm_thick_by_direct_absorption_percent": 0.0}, "ground_state": {"method": "r²SCAN", "program": "dft", "energy_above_hull_meV_per_atom": 12, "magnetic_order": "none"}, "notes_on_the_results": {"notes": ["Every transition is moved up by 0.98 eV, which makes the least direct gap 5.88 eV, as in HSE06. The band gap in HSE06 is 5.57 eV, and without phonons nothing is absorbed between the two.", "The transition across r²SCAN's least direct gap, at Γ, is forbidden or nearly so: its Kane energy 2|p|²/m is under 0.01 eV. The first transition at that point whose mean Kane energy is 1 eV or more lies 0.32 eV higher.", "The polarisations' onsets lie close together: their spread, from where one reaches 1 per μm to where all do, is 0.03 eV.", "Up to 13 eV, the mean ε₂, smoothed by 0.1 eV, has peaks of 5.6 at 8.4 eV, 5.0 at 9.5 eV and 3.3 at 11.7 eV.", "The onsets share the error of HSE06's gap. In our tests on crystals other than halides to which it gave 4 to 6 eV, HSE06 missed 14 measured band gaps by 0.4 eV on average, nearly always too narrow, and 28 edges of absorption by as much, either way.", "The remaining notes are on the crystal's structure and ground state.", "The crystal lies 12 meV per atom above another structure of this formula, one from the Materials Project in space group P2_1/c."]}, "run_times": {"this_property": ["HSE06 single point with band energies (10 atoms, 50 k-points, bands at 3 k-points): 11 s on 16 vCPUs (AMD EPYC).", "r²SCAN single point with independent-particle optics, 2 runs (10 atoms, 5×5×5 k-mesh): 11 s (1 k-point for the optics, 43 empty bands) and 2.3 min (55 empty bands, k·p interpolation between the k-points) on 4 vCPUs (AMD EPYC).", "Together these used 13 vCPU-minutes."]}}